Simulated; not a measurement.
{"formula": "AgInSe2", "space_group": "I-42d", "property": "lattice thermal conductivity", "of": {"temperature_K": 600}, "method": {"name": "the phonons' Boltzmann equation with three-phonon, four-phonon and isotope scattering, and wave-like tunnelling between branches, on forces from r²SCAN+rVV10", "program": "The DFT code, phono3py 4.13 and FourPhonon 1.3, with our own scripts for the force constants", "known_error": "In our tests near 300 K, some in PBEsol, crystals that were too anharmonic for this method or had imaginary modes came out at 0.3 to 4 times the measured value."}, "notes": ["Wavevectors q are in the reciprocal axes of the conventional cell.", "The remaining notes are on the crystal's structure and ground state.", "r²SCAN+rVV10 puts Cu's and Ag's filled d levels too high, so such a compound's gap is typically 0.6 to 1.1 eV too narrow, and can close."], "caution": "Some of these results are doubtful; see the notes after them.", "structure": {"cell": {"a": 6.124, "c": 11.774}, "sites": [["Ag", "4a", 0, 0, 0], ["In", "4b", 0, 0, 0.5], ["Se", "8d", 0.2556, 0.25, 0.125]], "relaxed_in": "r²SCAN+rVV10", "starting_structure": "a measured one from the Crystallography Open Database"}, "values": {"conductivity_W_per_m_K": null}, "measured": ["The measured thermal conductivity of the lattice is about 0.99 W/(m K), at 300 K, by the laser flash method, on a polycrystal (Qiu et al., Advanced Science, 2017).", "Defects scatter too, so a real sample's value tends to lie below a perfect crystal's."], "ground_state": {"method": "r²SCAN+rVV10", "program": "dft", "energy_above_hull_meV_per_atom": 0, "magnetic_order": "none"}, "notes_on_the_results": {"notes": ["The conductivity isn't settled at 600 K, since in displacements as large as thermal motion's the cubic forces are 34.3% of the harmonic ones, and we trust this perturbation theory only up to 30%. The fitted force constants give no imaginary phonon.", "Its phonons' widths are on average 18.7% of their frequencies, counting none as over 100%, where we trust this perturbation theory only up to 8%. Without four-phonon scattering, whose calculated rates are unsure once they are so high, the mean width would be 7.6%. The solution itself came to 0.33 W/(m K), as a mean over directions. That and the figures below may be far off, and count as no values. In our tests, crystals that were too anharmonic mostly came out at 0.4 to 0.9 times their measured conductivities, but CuI at 4 times. The force constants were fitted to the forces in 140 randomly displaced supercells, without the long-range forces of Born charges, which couldn't be calculated.", "By direction, the solution came to 0.33 W/(m K) in the plane of a and b, and 0.33 along c.", "The heat capacity is 1.49 MJ/(m³ K). In displacements as large as classical thermal motion's, the cubic forces are 34% of the harmonic ones. The strongest bonds set that figure, which says little of a loosely held atom. Over all the modes, most of which carry little heat, the phonons' widths are on average 18.7% of their frequencies, and would be 7.6% without four-phonon scattering. Four-phonon collisions make 56% of the scattering of those that carry the heat.", "Half of the heat is carried by phonons below 38 cm⁻¹, and nine tenths below 95, in a spectrum that reaches 222 and whose widest gap runs from 128 to 143. Half is carried by free paths of over 1.4 nm, in modes that hold 1.9% of the heat capacity. Half is carried by phonons that are faster than 1.3 km/s, and half by those that live longer than 0.94 ps. These medians follow whichever modes still carry the heat, so more scattering can raise them.", "By frequency, in steps of 20 cm⁻¹ from zero, the shares of the heat are 26, 26, 14, 15, 10 and 4%, with 4% above 120. By branch, counted from the lowest at each wavevector, the first 6 carry 18, 10, 6, 5, 14 and 5%, and the other 18 together 42%.", "These are the 8 modes with the largest shares of the heat on this mesh of 1,210 wavevectors, each with its number of equivalent wavevectors, its frequency, speed and lifetime, and their joint share: branch 5 at q = (1/11, 0, 1/5), ×8, 27 cm⁻¹, 3.1 km/s, 2.8 ps, 3.7%; branch 5 at q = (1/11, 1/11, 0), ×4, 25 cm⁻¹, 3.4 km/s, 4.9 ps, 3.5%; branch 1 at q = (1/11, 0, 1/5), ×8, 8 cm⁻¹, 1.1 km/s, 21 ps, 3.3%; branch 1 at q = (1/11, 0, 0), ×4, 8 cm⁻¹, 1.5 km/s, 14 ps, 2.2%; branch 2 at q = (1/11, 0, 0), ×4, 9 cm⁻¹, 1.7 km/s, 9.9 ps, 2.1%; branch 1 at q = (1/11, 1/11, 1/5), ×8, 11 cm⁻¹, 1.1 km/s, 14 ps, 2.1%; branch 5 at q = (1/11, 1/11, 1/5), ×8, 32 cm⁻¹, 2.9 km/s, 1.9 ps, 1.9%; branch 3 at q = (1/11, 0, 0), ×4, 17 cm⁻¹, 3.3 km/s, 2.1 ps, 1.6%. The modes nearest Γ also stand for the longer waves that the mesh misses, so their shares, and those of the lowest frequencies, depend on the mesh. The four-phonon rates are sampled at random, so the lifetime and share of a mode that is scattered mostly that way can be far off.", "It would be 115% higher without four-phonon scattering, the same with one isotope of each element, and the same by relaxation times, which treat every collision as resisting the flow. The rise without four-phonon scattering is more than those collisions' share suggests, partly since it rests on modes with little other scattering, which are sampled coarsely. Tunnelling between modes gives 55% of it, or 0.18 W/(m K), which is left out of the shares of the heat above. Tunnelling isn't calculated again for any figure in grains, with one isotope or without four-phonon scattering. Our own correction for the longest sound waves, which phono3py's mesh samples poorly, gives 4% of the conductivity. In grains of 100 nm, whose walls scatter every phonon, it is 0.33 W/(m K), or 100% as much.", "At 600 K its phonons are strongly damped. Heat then also shifts their frequencies, which is left out, and can change the value by a third or more.", "A separate calculation of its harmonic spectrum, by frozen waves, found no imaginary mode at its own wavevectors."]}, "run_times": {"this_property": ["Drawing of randomly displaced supercells: 1 s on 4 vCPUs (Intel Xeon).", "r²SCAN+rVV10 single point, 128 runs: from 17 s (24 atoms, 12 k-points) to 78 s (40 atoms, 12 k-points) on 16 vCPUs, summing to 73 min.", "r²SCAN+rVV10 single point, 16 runs (24 atoms, 9 k-points): 41 to 48 s each on 4 vCPUs (AMD EPYC), summing to 12 min.", "r²SCAN DFPT permittivity and Born charges with their ground state (8 atoms, 200 k-points, 800-point k-mesh for the field's response in a reduced basis): 5.4 min on 16 vCPUs (Intel Xeon).", "r²SCAN DFPT permittivity and Born charges with their ground state (8 atoms, 800 k-points, 1,920-point k-mesh for the field's response in a reduced basis): 10 min on 32 vCPUs (Intel Xeon).", "phono3py and FourPhonon, phonon Boltzmann transport with three-phonon scattering and randomly sampled four-phonon processes, after a fit of force constants to given forces (8 atoms, 1,210 three-phonon q-points): 2.4 min on 16 vCPUs (Intel Xeon).", "Together these used 28 vCPU-hours."]}}